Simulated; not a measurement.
{"material": "amorphous Hf₀.₈Al₀.₂O₁.₉ on monolayer MoTe₂", "family": "amorphous insulators on monolayer channels", "design": {"channel": "MoTe2", "host": "Hf", "guest": "Al", "share": 0.2, "nitrogen": 0}, "what": "one periodic stack of amorphous Hf₀.₈Al₀.₂O₁.₉ and monolayer MoTe₂, with two interfaces", "formula": "Al10Hf40Mo12H8O99Te24", "method": "A stack is periodic, with one perfect trigonal prismatic sheet of 12 formula units between the two faces of a film of the insulator. The film was melted and quenched alone by the learned potential PET-MAD, with every mass set to 25 u, and four hydrogens on each face, which extra anions balance (two H₂O in an oxide). Restraints kept it within 21 Å, the anions apart, and each hydrogen on an anion near its face. That potential, with D3's dispersion, laid the sheet on the film and set the stack's height. Then r²SCAN+rVV10 relaxed its atoms for up to about eight steps at Γ, and r²SCAN at one other k-point lined up the sheet and the film's middle by the potentials at their atoms. The insulator's edges are medians over 6 cells of the glass alone, which PET-MAD quenched and r²SCAN relaxed. They are from PBE0 with 1/ε∞ of exact exchange, in one snapshot of PET-MAD's zero-point and 300 K vibrations. The sheet is cut from the 2H crystal, as r²SCAN+rVV10 relaxes that. Its edges are the free sheet's in HSE06, each moved as spin–orbit coupling moves r²SCAN's. The code is our DFT code, but for the crystal, the spin–orbit shifts and the glass's ε∞, which are VASP's.", "check_against_measurements": {"summary": "This method failed its check, against 20 barriers for holes by photoemission on MoS₂ and WS₂ of one or more layers. A change of insulator was 1.31 eV off (root mean square), where 0.5 was allowed and predicting no change gives 1.28. The values were 1.0 eV off, and the worst, one each of TiO₂ and ZnO, 2.5 eV. Three changes of channel on silica were 0.95 eV off, against 0.57. Six conduction edges by internal photoemission were from 0.4 eV too low to 1.4 eV too high. These figures are from before hydrogen was tethered to the anions in the melt. The channel's gap, which the barrier for electrons subtracts, is unchecked, as are the density, the permittivity and the bonds.", "properties": {}}, "caveats": ["The barriers rest on the dipoles of the film's faces, which the potential and the assumed amount of hydrogen set, and the standard errors leave that out. The potential feels no long-range field, and nothing keeps a film unpolarised. So a stack's barriers are for the film's middle, between faces whose own can differ by 2 eV. An insulator that is grown on a sheet may meet it quite differently, and its screening of the sheet's gap isn't included.", "A stack has a gap if r²SCAN gives it over 0.3 eV at its one k-point. The others are averaged in, and the mean is unsound if they are the majority.", "By our own rule, a cell is partly crystallised if its cations' strongest Bragg peak is over half a perfect crystal's. Glassy ones have 0.15 to 0.4 of it, and some lie between.", "The hybrid's gaps of these glasses can miss those of real films by about 2 eV either way. Silica's is 9.9 eV against a measured 8.9 (Afanas'ev and Stesmans, 2000).", "The quick quench leaves defects in some films, such as molecules of water, or silicon with under four anions."], "this_stack": {"electron_barrier_ev": 1.419, "hole_barrier_ev": 3.598, "r2scan_gap_at_one_k_point_ev": 1.524}, "mean_of_all_stacks": {"electron_barrier_ev": 1.802, "hole_barrier_ev": 3.215, "percent_with_a_gap": 100.0}, "partly_crystallised": false, "strongest_bragg_peak_of_the_cations": 0.219, "closest_pair_across_without_hydrogen": {"atoms": "Te–O", "angstrom": 3.01}, "hydrogens_on_no_anion": 0, "oxygens_with_two_or_more_hydrogens": 0, "quench_ps": 14.4, "structure_from_learned_potential": {"lattice_angstrom": [[12.271, 0.0, 0.0], [-6.135, 10.627, 0.0], [0.0, 0.0, 24.696]], "sites_fractional": [["Mo", 0.1743, 0.6448, 0.0705], ["Te", 0.8419, 0.3114, 0.998], ["Te", 0.8415, 0.3115, 0.1436], ["Mo", 0.342, 0.9786, 0.0716], ["Te", 0.0085, 0.6456, 0.9979], ["Te", 0.0083, 0.6445, 0.1438], ["Mo", 0.1736, 0.1441, 0.072], ["Te", 0.8429, 0.8132, 0.9981], ["Te", 0.8404, 0.811, 0.1431], ["Mo", 0.3397, 0.4767, 0.0696], ["Te", 0.009, 0.145, 0.9982], ["Te", 0.0077, 0.1461, 0.1446], ["Mo", 0.5079, 0.8109, 0.0706], ["Te", 0.1734, 0.4782, 0.9971], ["Te", 0.1755, 0.4784, 0.1437], ["Mo", 0.508, 0.3117, 0.0707], ["Te", 0.176, 0.9787, 0.9993], ["Te", 0.1748, 0.9777, 0.1446], ["Mo", 0.6759, 0.6446, 0.0695], ["Te", 0.3379, 0.308, 0.9986], ["Te", 0.3424, 0.3128, 0.1433], ["Mo", 0.8425, 0.9796, 0.071], ["Te", 0.5075, 0.6447, 0.9972], ["Te", 0.5086, 0.641, 0.1407], ["Mo", 0.6747, 0.1454, 0.0709], ["Te", 0.3412, 0.812, 0.9982], ["Te", 0.341, 0.8105, 0.1433], ["Mo", 0.8426, 0.4786, 0.071], ["Te", 0.5073, 0.1442, 0.9982], ["Te", 0.5088, 0.1465, 0.1439], ["Mo", 0.0085, 0.8115, 0.0714], ["Te", 0.6772, 0.4778, 0.9983], ["Te", 0.6748, 0.4789, 0.1431], ["Mo", 0.0087, 0.3119, 0.0708], ["Te", 0.675, 0.9782, 0.9983], ["Te", 0.6745, 0.9778, 0.1435], ["Hf", 0.5549, 0.5613, 0.3947], ["O", 0.9559, 0.5807, 0.8154], ["O", 0.4001, 0.1069, 0.4829], ["O", 0.7708, 0.7727, 0.6877], ["O", 0.1931, 0.7854, 0.4621], ["O", 0.7119, 0.5237, 0.388], ["Hf", 0.3256, 0.8777, 0.4056], ["Hf", 0.7928, 0.2492, 0.6806], ["Hf", 0.53, 0.4668, 0.8184], ["Hf", 0.5946, 0.0338, 0.3388], ["O", 0.3199, 0.3806, 0.6776], ["Al", 0.8254, 0.2496, 0.3092], ["O", 0.6726, 0.9061, 0.6347], ["O", 0.3047, 0.6465, 0.6072], ["O", 0.4152, 0.1067, 0.604], ["O", 0.8205, 0.6457, 0.4852], ["O", 0.2085, 0.3932, 0.4845], ["Hf", 0.9711, 0.2697, 0.784], ["O", 0.9227, 0.5255, 0.4499], ["Hf", 0.2027, 0.4758, 0.5584], ["O", 0.4254, 0.3644, 0.4127], ["O", 0.7574, 0.04, 0.5132], ["O", 0.9609, 0.3504, 0.2716], ["O", 0.4141, 0.0743, 0.7246], ["O", 0.6907, 0.7064, 0.3446], ["Hf", 0.3955, 0.7059, 0.3125], ["O", 0.7814, 0.3731, 0.6306], ["O", 0.6742, 0.4393, 0.826], ["O", 0.8285, 0.1837, 0.603], ["O", 0.3419, 0.4314, 0.7995], ["Hf", 0.3544, 0.1586, 0.4087], ["O", 0.6782, 0.881, 0.7619], ["O", 0.1129, 0.4557, 0.814], ["O", 0.7877, 0.288, 0.4718], ["O", 0.9768, 0.7456, 0.383], ["O", 0.9212, 0.9625, 0.7489], ["O", 0.0929, 0.5042, 0.3931], ["Al", 0.9382, 0.3937, 0.4243], ["O", 0.3909, 0.8894, 0.3158], ["O", 0.8653, 0.3666, 0.3604], ["O", 0.4174, 0.8214, 0.6971], ["O", 0.3335, 0.7209, 0.3909], ["O", 0.1185, 0.2966, 0.7353], ["O", 0.5232, 0.3143, 0.6579], ["O", 0.8096, 0.619, 0.6062], ["Hf", 0.2764, 0.281, 0.7498], ["O", 0.7307, 0.4256, 0.5423], ["Hf", 0.5018, 0.7313, 0.6229], ["Al", 0.8301, 0.673, 0.672], ["Hf", 0.4984, 0.7556, 0.752], ["Hf", 0.0006, 0.7212, 0.4634], ["Hf", 0.0821, 0.8048, 0.6056], ["Hf", 0.3316, 0.3427, 0.3321], ["Hf", 0.3941, 0.3936, 0.4961], ["O", 0.0526, 0.6065, 0.637], ["O", 0.3169, 0.3997, 0.5719], ["O", 0.5937, 0.5056, 0.4828], ["O", 0.1453, 0.6823, 0.7549], ["O", 0.4729, 0.3193, 0.5551], ["Hf", 0.8945, 0.2292, 0.5191], ["O", 0.6742, 0.2794, 0.7341], ["O", 0.2357, 0.8505, 0.6589], ["Hf", 0.006, 0.7329, 0.7614], ["O", 0.2053, 0.3652, 0.3818], ["O", 0.1378, 0.9113, 0.7694], ["Al", 0.1895, 0.4039, 0.6813], ["Hf", 0.7643, 0.7782, 0.7681], ["O", 0.5031, 0.6575, 0.6916], ["Hf", 0.5898, 0.1314, 0.4583], ["O", 0.4676, 0.7377, 0.2388], ["O", 0.1893, 0.1497, 0.3727], ["O", 0.4357, 0.5635, 0.4551], ["O", 0.2233, 0.9651, 0.3877], ["O", 0.7827, 0.0873, 0.3175], ["Hf", 0.2125, 0.6751, 0.6803], ["O", 0.1087, 0.3911, 0.6246], ["Hf", 0.3512, 0.2774, 0.6221], ["Hf", 0.3172, 0.7978, 0.5253], ["Hf", 0.8569, 0.9434, 0.4826], ["O", 0.2458, 0.5452, 0.7182], ["Al", 0.1058, 0.5969, 0.8205], ["O", 0.9978, 0.4177, 0.5432], ["O", 0.402, 0.564, 0.3526], ["O", 0.747, 0.4962, 0.2896], ["O", 0.2434, 0.9029, 0.5561], ["Al", 0.5211, 0.2457, 0.7213], ["O", 0.8159, 0.5897, 0.7335], ["O", 0.917, 0.3793, 0.7325], ["O", 0.5975, 0.6433, 0.7942], ["O", 0.5488, 0.6355, 0.5764], ["O", 0.5216, 0.4578, 0.3221], ["Hf", 0.703, 0.6381, 0.5456], ["O", 0.9919, 0.6408, 0.2934], ["O", 0.2617, 0.1497, 0.6906], ["O", 0.2592, 0.2096, 0.4717], ["O", 0.4601, 0.3175, 0.7637], ["O", 0.371, 0.6738, 0.8084], ["Al", 0.0555, 0.063, 0.5774], ["O", 0.5863, 0.8619, 0.3314], ["O", 0.911, 0.7945, 0.8108], ["Hf", 0.767, 0.9084, 0.3534], ["O", 0.4846, 0.4461, 0.8946], ["O", 0.4676, 0.8877, 0.5874], ["O", 0.1797, 0.6869, 0.8762], ["Hf", 0.8264, 0.6578, 0.3305], ["O", 0.0003, 0.8962, 0.4611], ["Hf", 0.0418, 0.506, 0.3144], ["O", 0.2166, 0.6057, 0.2895], ["O", 0.6115, 0.1469, 0.542], ["O", 0.6595, 0.2126, 0.3053], ["O", 0.2445, 0.3299, 0.2643], ["Hf", 0.6016, 0.2783, 0.5904], ["O", 0.9783, 0.0693, 0.6353], ["O", 0.6123, 0.1108, 0.6505], ["Hf", 0.8017, 0.4323, 0.7817], ["Hf", 0.2706, 0.5403, 0.4225], ["O", 0.9117, 0.8788, 0.3239], ["Al", 0.2682, 0.52, 0.7895], ["Hf", 0.7345, 0.4502, 0.4617], ["O", 0.4197, 0.2267, 0.3311], ["O", 0.4659, 0.0609, 0.3896], ["Hf", 0.6161, 0.356, 0.3344], ["Hf", 0.1149, 0.2225, 0.4347], ["O", 0.9942, 0.7732, 0.6812], ["O", 0.0242, 0.6782, 0.544], ["Hf", 0.915, 0.5061, 0.5803], ["O", 0.8501, 0.1405, 0.7216], ["O", 0.7278, 0.8533, 0.4277], ["Hf", 0.84, 0.9868, 0.6836], ["Al", 0.259, 0.0453, 0.7414], ["Hf", 0.4227, 0.9779, 0.6558], ["O", 0.4411, 0.9119, 0.473], ["Hf", 0.0376, 0.0065, 0.8145], ["O", 0.7774, 0.8181, 0.5387], ["O", 0.8413, 0.3047, 0.8292], ["O", 0.9793, 0.2766, 0.4461], ["Hf", 0.6632, 0.0299, 0.5819], ["O", 0.9544, 0.0477, 0.4062], ["O", 0.259, 0.6211, 0.5009], ["O", 0.0015, 0.1492, 0.8244], ["O", 0.0195, 0.9064, 0.577], ["Al", 0.3168, 0.07, 0.545], ["O", 0.2237, 0.1285, 0.7955], ["O", 0.6011, 0.2892, 0.4193], ["Hf", 0.0472, 0.9496, 0.3823], ["O", 0.2225, 0.1313, 0.5753], ["O", 0.0299, 0.9651, 0.8918], ["O", 0.0026, 0.1225, 0.5196], ["O", 0.6666, 0.061, 0.4103], ["H", 0.5556, 0.7978, 0.2352], ["H", 0.3518, 0.9155, 0.2889], ["H", 0.0687, 0.7208, 0.2959], ["H", 0.1667, 0.3293, 0.2585], ["H", 0.822, 0.2892, 0.8672], ["H", 0.9983, 0.8777, 0.8999], ["H", 0.2686, 0.7178, 0.8772], ["H", 0.5416, 0.4352, 0.9179]]}, "structure_after_r2scan": {"lattice_angstrom": [[12.271, 0.0, 0.0], [-6.135, 10.627, 0.0], [0.0, 0.0, 24.696]], "sites_fractional": [["Mo", 0.1509, 0.5738, 0.0744], ["Te", 0.8179, 0.2392, 0.0018], ["Te", 0.8168, 0.2386, 0.1482], ["Mo", 0.3191, 0.9051, 0.0752], ["Te", 0.9842, 0.5723, 0.0015], ["Te", 0.9848, 0.5707, 0.1483], ["Mo", 0.1501, 0.0721, 0.0755], ["Te", 0.8188, 0.7396, 0.0024], ["Te", 0.8172, 0.7379, 0.1485], ["Mo", 0.3183, 0.4038, 0.0741], ["Te", 0.9846, 0.0733, 0.0022], ["Te", 0.9852, 0.0735, 0.1489], ["Mo", 0.4835, 0.7375, 0.076], ["Te", 0.1505, 0.4051, 0.0019], ["Te", 0.1515, 0.4065, 0.1462], ["Mo", 0.4825, 0.2367, 0.0747], ["Te", 0.1511, 0.9043, 0.0033], ["Te", 0.1513, 0.9046, 0.148], ["Mo", 0.651, 0.5727, 0.0748], ["Te", 0.3153, 0.2357, 0.0015], ["Te", 0.318, 0.2383, 0.1479], ["Mo", 0.8208, 0.9069, 0.0755], ["Te", 0.4842, 0.5741, 0.0024], ["Te", 0.4831, 0.568, 0.1475], ["Mo", 0.651, 0.0739, 0.0747], ["Te", 0.3195, 0.7393, 0.0022], ["Te", 0.3169, 0.7383, 0.1481], ["Mo", 0.8189, 0.4056, 0.0751], ["Te", 0.4838, 0.0714, 0.0017], ["Te", 0.4844, 0.0722, 0.1482], ["Mo", 0.9834, 0.7364, 0.0756], ["Te", 0.6512, 0.4051, 0.003], ["Te", 0.65, 0.4045, 0.1475], ["Mo", 0.9827, 0.2378, 0.0752], ["Te", 0.6517, 0.9051, 0.0032], ["Te", 0.6528, 0.9075, 0.1468], ["Hf", 0.561, 0.5796, 0.3948], ["O", 0.9613, 0.5965, 0.8138], ["O", 0.4074, 0.1263, 0.4818], ["O", 0.7742, 0.7866, 0.6878], ["O", 0.1987, 0.8031, 0.4602], ["O", 0.7195, 0.5422, 0.3869], ["Hf", 0.3303, 0.8938, 0.4033], ["Hf", 0.7987, 0.2665, 0.6796], ["Hf", 0.5334, 0.4804, 0.8188], ["Hf", 0.5985, 0.0528, 0.3361], ["O", 0.3258, 0.3979, 0.6773], ["Al", 0.8305, 0.269, 0.3079], ["O", 0.6782, 0.9233, 0.6339], ["O", 0.3111, 0.6616, 0.6082], ["O", 0.4197, 0.124, 0.6025], ["O", 0.8264, 0.6635, 0.4838], ["O", 0.214, 0.4106, 0.4845], ["Hf", 0.9764, 0.2857, 0.7836], ["O", 0.9292, 0.5436, 0.4498], ["Hf", 0.2089, 0.4939, 0.5578], ["O", 0.4292, 0.3819, 0.4127], ["O", 0.762, 0.0577, 0.5121], ["O", 0.9661, 0.3701, 0.2709], ["O", 0.4199, 0.0924, 0.7233], ["O", 0.6951, 0.7252, 0.3453], ["Hf", 0.403, 0.7208, 0.3112], ["O", 0.7885, 0.3895, 0.6283], ["O", 0.6802, 0.4574, 0.8231], ["O", 0.8338, 0.2003, 0.6022], ["O", 0.3465, 0.4484, 0.7992], ["Hf", 0.3608, 0.1764, 0.4074], ["O", 0.6826, 0.8988, 0.76], ["O", 0.1175, 0.4746, 0.8136], ["O", 0.7929, 0.3063, 0.4712], ["O", 0.9812, 0.764, 0.3819], ["O", 0.9248, 0.9781, 0.7488], ["O", 0.0987, 0.5225, 0.3923], ["Al", 0.9447, 0.4123, 0.4232], ["O", 0.3951, 0.9039, 0.313], ["O", 0.8691, 0.3852, 0.3599], ["O", 0.4233, 0.8399, 0.6961], ["O", 0.3413, 0.7386, 0.3905], ["O", 0.1254, 0.3175, 0.7349], ["O", 0.5297, 0.3308, 0.657], ["O", 0.8198, 0.6391, 0.6049], ["Hf", 0.2805, 0.2981, 0.7497], ["O", 0.7341, 0.4455, 0.5412], ["Hf", 0.5081, 0.748, 0.6229], ["Al", 0.8359, 0.6898, 0.671], ["Hf", 0.5018, 0.7732, 0.7519], ["Hf", 0.0059, 0.7394, 0.4616], ["Hf", 0.0858, 0.8233, 0.6041], ["Hf", 0.3371, 0.3615, 0.3321], ["Hf", 0.3997, 0.4108, 0.4956], ["O", 0.0578, 0.6234, 0.6352], ["O", 0.3238, 0.4193, 0.5717], ["O", 0.5995, 0.5231, 0.4813], ["O", 0.1503, 0.7, 0.7529], ["O", 0.4782, 0.3368, 0.5543], ["Hf", 0.8997, 0.2474, 0.5182], ["O", 0.6797, 0.2958, 0.7326], ["O", 0.2414, 0.8677, 0.6562], ["Hf", 0.0102, 0.7486, 0.7601], ["O", 0.2101, 0.3826, 0.3822], ["O", 0.1416, 0.9281, 0.7665], ["Al", 0.1965, 0.4228, 0.6804], ["Hf", 0.7665, 0.7942, 0.7682], ["O", 0.5076, 0.675, 0.6919], ["Hf", 0.5947, 0.1474, 0.4568], ["O", 0.4863, 0.7185, 0.2444], ["O", 0.1952, 0.168, 0.3729], ["O", 0.4413, 0.5815, 0.4559], ["O", 0.2277, 0.982, 0.3867], ["O", 0.7871, 0.1062, 0.3163], ["Hf", 0.218, 0.6927, 0.6788], ["O", 0.1144, 0.4075, 0.6238], ["Hf", 0.3576, 0.2957, 0.6218], ["Hf", 0.3223, 0.8188, 0.5233], ["Hf", 0.862, 0.9611, 0.4818], ["O", 0.2507, 0.563, 0.7175], ["Al", 0.1133, 0.6174, 0.8194], ["O", 0.0038, 0.4355, 0.5421], ["O", 0.4052, 0.5795, 0.3543], ["O", 0.752, 0.5171, 0.2884], ["O", 0.2473, 0.9228, 0.554], ["Al", 0.5266, 0.2635, 0.7207], ["O", 0.8241, 0.6033, 0.7309], ["O", 0.9234, 0.3968, 0.7306], ["O", 0.6009, 0.6601, 0.7957], ["O", 0.5575, 0.6522, 0.5776], ["O", 0.5278, 0.4774, 0.323], ["Hf", 0.7093, 0.6533, 0.5445], ["O", 0.997, 0.6596, 0.2925], ["O", 0.2678, 0.1678, 0.6895], ["O", 0.2641, 0.2257, 0.4718], ["O", 0.4657, 0.3363, 0.7624], ["O", 0.3731, 0.6905, 0.8074], ["Al", 0.0601, 0.0819, 0.5775], ["O", 0.5904, 0.8809, 0.331], ["O", 0.9148, 0.8095, 0.8089], ["Hf", 0.7706, 0.9283, 0.3527], ["O", 0.48, 0.4329, 0.893], ["O", 0.4727, 0.905, 0.586], ["O", 0.1832, 0.7175, 0.8726], ["Hf", 0.832, 0.6788, 0.3287], ["O", 0.0051, 0.9139, 0.4598], ["Hf", 0.0483, 0.5255, 0.3129], ["O", 0.2233, 0.6246, 0.289], ["O", 0.6173, 0.1642, 0.5409], ["O", 0.6651, 0.2321, 0.304], ["O", 0.2531, 0.3471, 0.2645], ["Hf", 0.6076, 0.2955, 0.5891], ["O", 0.9827, 0.086, 0.6357], ["O", 0.6177, 0.1286, 0.6488], ["Hf", 0.8083, 0.4487, 0.7804], ["Hf", 0.2766, 0.5588, 0.4221], ["O", 0.9153, 0.8977, 0.3234], ["Al", 0.2721, 0.5362, 0.789], ["Hf", 0.74, 0.4671, 0.46], ["O", 0.4262, 0.2462, 0.331], ["O", 0.4703, 0.077, 0.3877], ["Hf", 0.6235, 0.3767, 0.3329], ["Hf", 0.1209, 0.2404, 0.4345], ["O", 0.9995, 0.7912, 0.68], ["O", 0.0306, 0.6978, 0.5426], ["Hf", 0.9211, 0.5245, 0.5785], ["O", 0.8544, 0.157, 0.7213], ["O", 0.7324, 0.874, 0.4273], ["Hf", 0.8439, 0.0024, 0.6839], ["Al", 0.2644, 0.0624, 0.7398], ["Hf", 0.4283, 0.9959, 0.6543], ["O", 0.4465, 0.9309, 0.4711], ["Hf", 0.0448, 0.0211, 0.8135], ["O", 0.7816, 0.8332, 0.5368], ["O", 0.8447, 0.3191, 0.8277], ["O", 0.985, 0.2953, 0.4455], ["Hf", 0.6691, 0.0471, 0.5809], ["O", 0.9605, 0.0667, 0.4061], ["O", 0.266, 0.641, 0.5011], ["O", 0.0078, 0.1652, 0.8223], ["O", 0.0235, 0.9253, 0.5758], ["Al", 0.3216, 0.0902, 0.5434], ["O", 0.23, 0.1447, 0.7938], ["O", 0.6053, 0.306, 0.4181], ["Hf", 0.0524, 0.9685, 0.3809], ["O", 0.2272, 0.1504, 0.5753], ["O", 0.0466, 0.9779, 0.8891], ["O", 0.0071, 0.1408, 0.5197], ["O", 0.6723, 0.0802, 0.4079], ["H", 0.5756, 0.7606, 0.2389], ["H", 0.3544, 0.9278, 0.2858], ["H", 0.0731, 0.7395, 0.2873], ["H", 0.1821, 0.3492, 0.2492], ["H", 0.8224, 0.2998, 0.8653], ["H", 0.012, 0.8929, 0.9019], ["H", 0.2723, 0.7524, 0.8766], ["H", 0.5249, 0.4055, 0.9162]]}, "definitions": "The barrier for holes is the channel's valence edge less the insulator's, and that for electrons is the insulator's conduction edge less the channel's. By our own rule, the glass's valence edge passes over one filled level for every 20 anions, which in oxides usually puts it 0.2 to 0.7 eV under the highest, and with nitrogen can put it further. Its conduction edge passes over up to as many empty levels that are spread over fewer than ten atoms.", "run_times": ["r²SCAN and HSE06 on the channel in our DFT code, 2 runs (3 to 12 atoms): 17 to 235 s each on 16 vCPUs (AMD EPYC, Intel Xeon).", "melt, quench and vibrations of the glass with PET-MAD, 6 runs (116 atoms): 1,861 to 2,797 s each on 4 vCPUs (AMD EPYC).", "r²SCAN relaxation of the glass in our DFT code, 6 runs (116 atoms): 190 to 754 s each on 16 vCPUs (AMD EPYC, Intel Xeon).", "levels of the glass in our DFT code, once with HSE06 and twice with dielectric-dependent PBE0, 6 runs (116 atoms): 586 to 992 s each on 16 vCPUs (AMD EPYC, Intel Xeon).", "melt and quench of the film with PET-MAD, 16 runs (157 atoms): 2,080 to 4,168 s each on 4 vCPUs (AMD EPYC).", "relaxation of the sheet on the film with PET-MAD and D3, 16 runs (193 atoms): 593 to 836 s each on 4 vCPUs (AMD EPYC).", "r²SCAN+rVV10 relaxation of the stack in our DFT code, 16 runs (193 atoms): 154 to 281 s each on 16 vCPUs (AMD EPYC, Intel Xeon)."]}